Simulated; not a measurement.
{"defect": "a vacancy of S", "passivant": "H", "place": "1.5 Å into the monolayer MoS₂ from interface 1, monolayer MoS₂ under amorphous SiO₂", "stack": "amorphous SiO₂ on monolayer MoS₂", "series": ["the passivants of one S vacancy (at S10, a vacancy of S) in a stack of amorphous SiO₂ on monolayer MoS₂, by the passivant"], "model": "The clean cell has 183 atoms and is 12.7 × 11.0 Å in the plane. It repeats 6 Å of monolayer MoS₂ and 16 Å of amorphous SiO₂, with no vacuum. The periodic stack alternates unstrained monolayer MoS₂ with amorphous SiO₂, whose outermost O atoms are 14 Å apart, across van der Waals gaps. The oxide's faces have 2.9 hydroxyl groups per nm². The oxide was melted and quenched alone, between flat walls, on the learned potential NEP89, and then annealed on the learned potential PET-MAD, while a restraint kept the film from polarising along the normal. This one was chosen from 8 that r²SCAN+rVV10 relaxed, by their energies, gaps, built-in fields and odd coordinations. r²SCAN+rVV10 aged it by keeping whichever of 84 local disturbances lowered it, and relaxed its atoms and its period. It is one model of many possible local structures.", "method": "Plane-wave PAW DFT in our DFT code, with waves that fade out about a cutoff of 510 eV and end at 561, the one k-point (¼, ¼, ¼) and 0.01 eV of Gaussian smearing. The meta-GGA r²SCAN and the screened hybrid HSE06 each relaxed all the atoms, at a fixed lattice. In this stack r²SCAN has rVV10 and HSE06 has D3(BJ), and the others have no dispersion. In the model that corrects for periodic images, the sheet has its bulk crystal's permittivities over one layer's spacing, and a further 0.6 Å of vacuum, with smoothed edges, parts it from the insulator on each side. That width was fitted to the far atoms' potentials in 58 charged states of such stacks with glasses, and in five with h-BN. The learned potential PET-MAD, which knows no charge, relaxed 48 starts of the bare defect and 42 with the passivant, and proposed their forms. Rough neutral single points, and then the relaxed states' orbitals, suggested which charges could be stable with the Fermi level between about -0.3 and 2.4 eV on HSE06's scale below. No charge past ±4 was tried, nor past ±2 in a cell that differs from the clean one only by an O atom or an added H. r²SCAN relaxed the likeliest forms, and any that were built by rule, with the charge +4, +3, +2, +1, 0, −1, −2, −3 or −4 when bare and +1, 0, −1, −2 or −3 with the passivant. In each charge that the bare defect or the passivated one held, it also relaxed any new form among the lowest two that another learned potential found from those forms and 32 or more distortions. For the bare and the passivated defect that search had two rounds, whose starts and forms are counted together, repeats included. The second had more and other distortions, and handed up to twice as many forms to r²SCAN. HSE06 relaxed the lowest of them, and further starts. Each charge's lowest state was then solved again with a free spin and a search for lower electronic states. A charge counts only if it stays at the defect, and its periodic images are removed by this study's own solution of Komsa and Pasquarello's model for layered dielectrics. The single points are only of the charges that HSE06 holds. So small a cell can't show a shallow level. A layer's band edges are calculated apart, in the same functional on a k-mesh, and lined up by the potential at its inner atoms. They are the bulk material's, and lack a thin layer's confinement, though a monolayer's are those of the lone sheet. A crystal's have r²SCAN's shift from spin–orbit coupling, which nothing else has, and a glass's lie in the tails of its bands. No energy has vibrations or temperature.", "known_errors": "Against 10 measured activation energies of H₂'s reaction with dangling bonds and of the H's loss, with zero-point terms, HSE06 was 0.35 eV off on average (16% of their size). That missed our marks, but beat predicting no change between like cases. The others' mean misses were: HISS 0.36 eV (17%), r²SCAN 0.39 eV (18%). At the Si and Ge of a channel, its barriers counted from H₂ in the gas were on average 0.33 eV too low (21%), and its energies to free an H atom 0.48 eV too high (18%). Some of the measured barriers count from H₂ dissolved in the oxide, which could move that first error by 0.1 eV (6%) either way. Those are all in Si, SiGe, SiC or SiO₂, and no other material's, passivant's or step's energy was checked. r²SCAN's anharmonic X–H stretches were on average 2.6% from 12 measured ones, some of them on free surfaces. That failed our check, as it did no better between like cases than predicting no change. Against 10 measured levels of dangling bonds at Si and SiC under SiO₂, HSE06 was 0.58 eV off on average (28% of the gap). That failed our check, as it did no better between like cases than predicting no change. On Si its +1/0 levels were on average 0.31 eV too low (28%), and its 0/−1 levels 0.13 eV too high (12%). On SiC those of a C adatom over a second-layer C, which may not be the measured centre, were 2.01 eV too high (62%). Against 46 measured levels of main-group defects in bulk crystals, placed in the middle of such stacks' channels, HSE06 gave a value for 43, and was 0.13 eV off on average (7% of the gap). That missed our marks, but beat predicting no change between like cases. Against 24 measured levels of transition metals placed likewise, HSE06 was 0.18 eV off on average (13% of the gap). That passed our check. Against 9 measured levels in insulators, which are less surely assigned, HSE06 gave a value for 7, and was 0.54 eV off on average (8% of the insulator's calculated gap), mostly too low. That missed our marks, but beat predicting no change between like cases. Against 36 measured valence offsets at insulators, HSE06 was 0.73 eV off on average (36% of their size), mostly too low. That missed our marks, but beat predicting no change between like cases. HSE06's isotropic hyperfine couplings were a median of 22% from 9 measured ones. That missed our marks, but beat predicting no change between like cases. This stack's HSE06 barrier for holes from MoS₂ into amorphous SiO₂, as a mean over its interfaces, is 1.17 eV (30%) under one laboratory's measurement. A 4×4 k-mesh moved r²SCAN's formation energies of seven defects by up to 0.03 eV (about 1%) in a stack on Si that is 12 Å wide, and a Si vacancy's by 0.18 eV (about 5%) in one of 11 Å. The search for forms had one round unless the method says two, and it can miss a lower one, above all in a glass. After one round, a harder search put some charge over 0.1 eV lower in r²SCAN in 18 of 70 random defects, by 0.55 eV on average (19% of those formation energies) and up to 1.3. After two, a third round did so in 8 of 50 others, by 0.47 eV on average (23% of those formation energies) and up to 1.0. A state with fewer than two unpaired electrons had our DFT code's light search for lower electronic states, and its standard one lowered none of 180 such states. In 139 defects, VASP's r²SCAN levels on the same structures differed by 0.02 eV on average (0.8% of the first layer's HSE06 gap). In 73 cases drawn at random, a wider search from another seed found a passivated form over 0.1 eV lower in r²SCAN for 21, by up to 3.44 eV (74% of its binding energy). In 69 cases, VASP's r²SCAN binding energy on the same structures differed by 0.03 eV on average (0.5%).", "notes": ["The lone interstitial: In HSE06's charge +1 it brings the new bond O149–H184. In HSE06's charge −1 it brings the new bond S10–H184.", "At a level outside the gap of monolayer MoS₂, one of the two charges would in time give its carrier to those bands. It stays at the defect here, since this thin cell's gap is wider or its own atoms hold it.", "Bare: In r²SCAN charge −2 lies 0.21 eV lower, by its relaxation alone, once the defect has moved to a site nearby, which isn't counted here.", "Bare: In charge −2 the atoms ended in different forms in HSE06 and r²SCAN, so part of their difference is one of structure.", "Bare: In HSE06's charge −2 the whole sheet has slid along the film, as only so small a cell allows. That is in its energy.", "Bare: HSE06's charge −1 has opposed spins, and is a broken-symmetry state.", "Bare: In HSE06's charge −2 the atoms that have moved or rebonded reach nearly or right across the cell, so that form may need its own periodic images. "], "conventions": "Edges, levels and orbitals count from each functional's own valence edge of monolayer MoS₂, where that layer comes nearest to the bare defect, though a lone interstitial inside that layer counts from the edge at its own place. A built-in field makes that edge vary with depth, which moves any energy that changes the charge. A binding energy is what it takes to remove the passivant, and a reaction energy is negative where passivation gives energy off. An energy at an edge or at mid-gap has the Fermi level there in monolayer MoS₂, and each defect in its lowest held charge. Atoms keep their numbers in the clean stack, added ones follow those, and z runs across the layers. Each near atom is at its periodic image nearest the defect, so a bond may cross the cell's edge. An IAO charge is an atom's charge in our DFT code's intrinsic atomic orbitals.", "band_edges_eV": {"HSE06": {"monolayer MoS₂": {"valence": 0.0, "conduction": 2.12}, "amorphous SiO₂": {"valence": -2.7, "conduction": 4.77}}, "HISS": {"monolayer MoS₂": {"valence": 0.0, "conduction": 2.14}, "amorphous SiO₂": {"valence": -3.33, "conduction": 5.22}}, "TASK": {"monolayer MoS₂": {"valence": 0.0, "conduction": 1.76}, "amorphous SiO₂": {"valence": -2.31, "conduction": 6.19}}, "r²SCAN": {"monolayer MoS₂": {"valence": 0.0, "conduction": 1.73}, "amorphous SiO₂": {"valence": -2.06, "conduction": 4.18}}}, "binding_energy_eV": {"against a free H atom": {"with both in charge +1": {"HSE06": 3.48, "HISS": 3.4}, "with both in charge 0": {"HSE06": 2.81, "HISS": 2.87, "r²SCAN": 2.7}, "with both in charge −1": {"HSE06": 2.87, "HISS": 2.82, "r²SCAN": 2.79}, "with both in charge −2": {"HSE06": 2.51, "HISS": 2.26, "r²SCAN": 2.7}, "at the valence edge": {"HSE06": 3.42, "HISS": 3.35, "r²SCAN": 3.18}, "at mid-gap": {"HSE06": 2.81, "HISS": 2.87, "r²SCAN": 2.7}, "at the conduction edge": {"HSE06": 2.87, "HISS": 2.77, "r²SCAN": 2.79}}, "against interstitial H, as found at one place 0.4 Å into the monolayer MoS₂": {"at the valence edge, where HSE06 gives that the charge +1": {"HSE06": 0.84, "r²SCAN": 0.86}, "at mid-gap, where HSE06 gives that the charge +1": {"HSE06": 1.28, "r²SCAN": 1.25}, "at the conduction edge, where HSE06 gives that the charge −1": {"HSE06": 1.8, "r²SCAN": 1.84}}}, "reaction_energy_at_mid-gap_eV": {"exchanging atoms with H₂ molecules": {"HSE06": -0.54, "HISS": -0.61, "r²SCAN": -0.37}}, "effect on the gap of monolayer MoS₂": {"bare, it has a deep level in the gap; with the passivant, it has a deep level in the gap": ["HSE06", "HISS", "TASK", "r²SCAN"]}, "lowest_held_charges_as_the_Fermi_level_rises_through_that_gap": {"bare": {"HSE06": ["0", "−1"], "HISS": ["0", "−1", "−2"], "TASK": ["0", "−1"], "r²SCAN": ["0", "−1"]}, "passivated": {"HSE06": ["+1", "0", "−1"], "HISS": ["+1", "0", "−1"], "TASK": ["+1", "0", "−1"], "r²SCAN": ["+1", "0", "−1"]}}, "charge_transition_levels_eV": {"bare": {"+1/0": {"HSE06": -0.06, "HISS": -0.05, "TASK": -0.15}, "0/−1": {"HSE06": 1.45, "HISS": 1.18, "TASK": 1.44, "r²SCAN": 1.33}, "−1/−2": {"HSE06": 2.13, "HISS": 2.09, "TASK": 2.14, "r²SCAN": 2.09}}, "passivated": {"+1/0": {"HSE06": 0.61, "HISS": 0.48, "TASK": 0.53, "r²SCAN": 0.47}, "0/−1": {"HSE06": 1.39, "HISS": 1.24, "TASK": 1.35, "r²SCAN": 1.24}, "−1/−2": {"HSE06": 2.49, "HISS": 2.66, "TASK": 2.35, "r²SCAN": 2.18}}}, "agreement_of_the_functionals": {"spread_of_the_binding_energy_at_mid-gap": "0.17 eV, or 6% of HSE06's binding energy", "all_give_the_reaction_with_the_elements_one_sign": true}, "bare_at_mid-gap_in_HSE06": [{"charge": "0", "net_spin_moment_mu_B": 0, "atoms": [{"atom": "Mo23", "bonds_angstrom": {"S11": 2.355, "S25": 2.373, "S14": 2.377, "S24": 2.381, "S13": 2.385}, "iao_charge": 0.37, "iao_charge_in_the_clean_stack": 0.41}, {"atom": "Mo9", "bonds_angstrom": {"S11": 2.356, "S4": 2.37, "S3": 2.372, "S5": 2.376, "S2": 2.383}, "iao_charge": 0.38, "iao_charge_in_the_clean_stack": 0.41}, {"atom": "Mo20", "bonds_angstrom": {"S11": 2.356, "S7": 2.371, "S22": 2.372, "S8": 2.374, "S21": 2.383}, "iao_charge": 0.38, "iao_charge_in_the_clean_stack": 0.41}], "distances_across_the_defect_angstrom": {"Mo23–Mo20": 3.08, "Mo23–Mo9": 3.08, "Mo9–Mo20": 3.08}, "largest_move_of_a_host_atom_angstrom": {"within 5 Å": 0.13, "beyond": 0.13}, "localised_orbitals": [{"eV": -0.2, "spin": "both", "filling": 1.0, "share_on_the_near_atoms": 0.49, "largest_shares": {"Mo9": 0.1, "Mo20": 0.1, "Mo23": 0.09, "Mo29": 0.04}}, {"eV": 1.76, "spin": "both", "filling": 0.0, "share_on_the_near_atoms": 0.78, "largest_shares": {"Mo20": 0.26, "Mo23": 0.2, "Mo9": 0.11}}, {"eV": 1.79, "spin": "both", "filling": 0.0, "share_on_the_near_atoms": 0.79, "largest_shares": {"Mo9": 0.27, "Mo23": 0.18, "Mo20": 0.12}}], "included_correction_for_periodic_images_eV": 0.0}], "passivated_in_HSE06": [{"charge": "+1", "net_spin_moment_mu_B": 0, "atoms": [{"atom": "H184", "bonds_angstrom": {"Mo23": 2.037, "Mo9": 2.053, "Mo20": 2.055}, "bond_angles_degrees": [98.5, 99.0, 99.0], "iao_charge": -0.24}], "new_bonds_angstrom": {"Mo9–H184": 2.05, "Mo20–H184": 2.05, "Mo23–H184": 2.04}, "largest_move_of_a_host_atom_angstrom": {"within 5 Å": 0.12, "beyond": 0.59}, "localised_orbitals": [{"eV": 0.76, "spin": "both", "filling": 0.0, "share_on_the_near_atoms": 0.82, "largest_shares": {"Mo20": 0.23, "Mo23": 0.2, "Mo9": 0.08, "H184": 0.08}}, {"eV": 0.79, "spin": "both", "filling": 0.0, "share_on_the_near_atoms": 0.82, "largest_shares": {"Mo9": 0.26, "Mo23": 0.14, "Mo20": 0.11, "H184": 0.08}}], "included_correction_for_periodic_images_eV": 0.11}, {"charge": "0", "net_spin_moment_mu_B": 1, "atoms": [{"atom": "H184", "bonds_angstrom": {"Mo23": 1.911, "Mo9": 1.929}, "bond_angles_degrees": [104.9], "iao_charge": -0.21}, {"atom": "Mo20", "bonds_angstrom": {"S8": 2.366, "S22": 2.367, "S11": 2.377, "S7": 2.38, "S21": 2.392}, "iao_charge": 0.43, "iao_charge_in_the_clean_stack": 0.41}], "new_bonds_angstrom": {"Mo9–H184": 1.93, "Mo23–H184": 1.91}, "largest_move_of_a_host_atom_angstrom": {"within 5 Å": 0.15, "beyond": 0.08}, "hirshfeld_spins": {"Mo20": 0.73}, "hyperfine_couplings_MHz": [{"atom": "Mo20", "isotope": "Mo-95", "isotropic": 47.7, "principal_values": [13.5, 38.5, 91.0]}, {"atom": "H184", "isotope": "H-1", "isotropic": -15.4, "principal_values": [-22.8, -20.7, -2.6]}, {"atom": "Mo23", "isotope": "Mo-95", "isotropic": 10.4, "principal_values": [4.4, 10.5, 16.4]}, {"atom": "Mo9", "isotope": "Mo-95", "isotropic": 8.0, "principal_values": [3.1, 8.9, 12.1]}], "localised_orbitals": [{"eV": 0.42, "spin": "up", "filling": 1.0, "share_on_the_near_atoms": 0.78, "largest_shares": {"Mo20": 0.36, "Mo23": 0.07, "H184": 0.07, "Mo9": 0.06}}, {"eV": 1.65, "spin": "up", "filling": 0.0, "share_on_the_near_atoms": 0.84, "largest_shares": {"Mo9": 0.25, "Mo23": 0.23, "H184": 0.09, "Mo20": 0.06}}, {"eV": 1.76, "spin": "down", "filling": 0.0, "share_on_the_near_atoms": 0.84, "largest_shares": {"Mo9": 0.24, "Mo23": 0.24, "H184": 0.09, "Mo20": 0.05}}, {"eV": 1.97, "spin": "down", "filling": 0.0, "share_on_the_near_atoms": 0.76, "largest_shares": {"Mo20": 0.24, "Mo9": 0.08, "Mo23": 0.08, "H184": 0.06}}], "included_correction_for_periodic_images_eV": 0.0, "near_atoms_angstrom": {"H184": [0.0, 0.0, 0.0], "Mo23": [0.24, 1.6, -1.01], "Mo9": [-1.27, -1.04, -1.01], "Mo20": [1.91, -1.12, -1.11], "S11": [0.3, -0.19, -2.58], "S13": [-1.29, 2.52, 0.56], "S4": [-2.84, -0.16, 0.53], "S24": [1.84, 2.49, 0.54], "S2": [-1.26, -2.86, 0.54], "Mo12": [-2.86, 1.64, -1.01], "S7": [1.86, -2.86, 0.51], "S21": [3.41, -0.21, 0.51], "S14": [-1.28, 2.57, -2.54], "S5": [-2.87, -0.2, -2.55], "Mo35": [3.44, 1.63, -1.0], "Mo6": [0.29, -3.82, -0.98], "S25": [1.85, 2.55, -2.52], "S22": [3.51, -0.17, -2.58], "S8": [1.88, -2.97, -2.57]}}, {"charge": "−1", "net_spin_moment_mu_B": 2, "atoms": [{"atom": "H184", "bonds_angstrom": {"Mo23": 2.033, "Mo9": 2.033, "Mo20": 2.041}, "bond_angles_degrees": [100.8, 101.0, 101.1], "iao_charge": -0.2}, {"atom": "Mo23", "bonds_angstrom": {"H184": 2.033, "S14": 2.379, "S25": 2.38, "S24": 2.391, "S11": 2.392, "S13": 2.4}, "iao_charge": 0.4, "iao_charge_in_the_clean_stack": 0.41}, {"atom": "Mo20", "bonds_angstrom": {"H184": 2.041, "S22": 2.376, "S8": 2.379, "S7": 2.384, "S11": 2.391, "S21": 2.396}, "iao_charge": 0.4, "iao_charge_in_the_clean_stack": 0.41}, {"atom": "Mo9", "bonds_angstrom": {"H184": 2.033, "S3": 2.375, "S5": 2.38, "S4": 2.387, "S11": 2.391, "S2": 2.396}, "iao_charge": 0.4, "iao_charge_in_the_clean_stack": 0.41}], "new_bonds_angstrom": {"Mo9–H184": 2.03, "Mo20–H184": 2.04, "Mo23–H184": 2.03}, "largest_move_of_a_host_atom_angstrom": {"within 5 Å": 0.31, "beyond": 1.53}, "hirshfeld_spins": {"Mo23": 0.65, "Mo20": 0.65, "Mo9": 0.64}, "hyperfine_couplings_MHz": [{"atom": "H184", "isotope": "H-1", "isotropic": -58.9, "principal_values": [-70.4, -53.3, -53.0]}, {"atom": "Mo23", "isotope": "Mo-95", "isotropic": 27.5, "principal_values": [16.7, 19.1, 46.8]}, {"atom": "Mo20", "isotope": "Mo-95", "isotropic": 27.0, "principal_values": [16.1, 18.8, 46.2]}, {"atom": "Mo9", "isotope": "Mo-95", "isotropic": 26.3, "principal_values": [15.5, 18.1, 45.5]}], "localised_orbitals": [{"eV": 1.16, "spin": "up", "filling": 1.0, "share_on_the_near_atoms": 0.82, "largest_shares": {"Mo23": 0.23, "Mo20": 0.23, "H184": 0.08, "Mo9": 0.06}}, {"eV": 1.2, "spin": "up", "filling": 1.0, "share_on_the_near_atoms": 0.83, "largest_shares": {"Mo9": 0.29, "Mo20": 0.12, "Mo23": 0.11, "H184": 0.08}}], "included_correction_for_periodic_images_eV": 0.02}, {"charge": "−2", "net_spin_moment_mu_B": 1, "atoms": [{"atom": "H184", "bonds_angstrom": {"Mo20": 1.889, "Mo23": 2.114, "Mo9": 2.142}, "bond_angles_degrees": [91.9, 103.2, 106.7], "iao_charge": -0.18}, {"atom": "Mo9", "bonds_angstrom": {"H184": 2.142, "S5": 2.381, "S11": 2.381, "S4": 2.384, "S3": 2.391, "S2": 2.4}, "iao_charge": 0.39, "iao_charge_in_the_clean_stack": 0.41}, {"atom": "Mo23", "bonds_angstrom": {"H184": 2.114, "S14": 2.349, "S11": 2.387, "S13": 2.389, "S25": 2.407, "S24": 2.407}, "iao_charge": 0.34, "iao_charge_in_the_clean_stack": 0.41}], "new_bonds_angstrom": {"Mo9–H184": 2.14, "Mo20–H184": 1.89, "Mo23–H184": 2.11}, "largest_move_of_a_host_atom_angstrom": {"within 5 Å": 0.38, "beyond": 1.52}, "hirshfeld_spins": {"Mo9": 0.67, "Mo23": 0.31, "Mo12": -0.14, "Mo20": 0.11}, "hyperfine_couplings_MHz": [{"atom": "Mo9", "isotope": "Mo-95", "isotropic": 60.4, "principal_values": [35.4, 44.0, 101.9]}, {"atom": "Mo23", "isotope": "Mo-95", "isotropic": 33.0, "principal_values": [16.4, 25.5, 57.0]}, {"atom": "H184", "isotope": "H-1", "isotropic": -41.8, "principal_values": [-53.5, -46.3, -25.7]}, {"atom": "Mo12", "isotope": "Mo-95", "isotropic": -13.2, "principal_values": [-22.9, -14.0, -2.5]}], "localised_orbitals": [{"eV": 1.99, "spin": "up", "filling": 1.0, "share_on_the_near_atoms": 0.81, "largest_shares": {"Mo9": 0.34, "Mo20": 0.15, "H184": 0.08, "Mo23": 0.05}}, {"eV": 2.16, "spin": "up", "filling": 1.0, "share_on_the_near_atoms": 0.83, "largest_shares": {"Mo23": 0.33, "Mo20": 0.14, "H184": 0.08, "Mo9": 0.07}}, {"eV": 2.45, "spin": "down", "filling": 1.0, "share_on_the_near_atoms": 0.82, "largest_shares": {"Mo23": 0.22, "Mo20": 0.2, "H184": 0.09, "Mo9": 0.07}}], "included_correction_for_periodic_images_eV": 0.13}], "higher_forms_with_the_passivant": {"charge +1": {"r²SCAN": [{"eV_higher": 0.95, "net_spin_moment_mu_B": 0, "new_bonds_angstrom": {"O149–H184": 0.98}}]}, "charge −1": {"HSE06": [{"eV_higher": 0.31, "net_spin_moment_mu_B": 0, "new_bonds_angstrom": {"Mo9–H184": 2.16, "Mo20–H184": 1.84, "Mo23–H184": 2.18}}], "r²SCAN": [{"eV_higher": 0.17, "net_spin_moment_mu_B": 0, "new_bonds_angstrom": {"Mo9–H184": 2.15, "Mo20–H184": 1.85, "Mo23–H184": 2.18}}, {"eV_higher": 0.28, "net_spin_moment_mu_B": 0, "new_bonds_angstrom": {"Mo9–H184": 2.15, "Mo20–H184": 1.85, "Mo23–H184": 2.18}}, {"eV_higher": 0.32, "net_spin_moment_mu_B": 0, "new_bonds_angstrom": {"Mo9–H184": 1.84, "Mo20–H184": 2.17, "Mo23–H184": 2.17}}]}, "charge −2": {"r²SCAN": [{"eV_higher": 0.09, "net_spin_moment_mu_B": 1, "new_bonds_angstrom": {"Mo9–H184": 2.08, "Mo20–H184": 1.94, "Mo23–H184": 2.08}}, {"eV_higher": 0.13, "net_spin_moment_mu_B": 1, "new_bonds_angstrom": {"Mo9–H184": 2.08, "Mo20–H184": 1.95, "Mo23–H184": 2.07}}]}}, "run_times": ["r²SCAN relaxation in our DFT code, 45 runs (182 to 184 atoms): 63 to 773 s each on 16 vCPUs (AMD EPYC, Intel Xeon, Intel Xeon 6975P-C).", "search of the defect's forms with the learned potential PET-MAD, 6 runs (182 to 184 atoms): 115 to 282 s each on 16 vCPUs (AMD EPYC, Intel Xeon).", "r²SCAN single point with a search for lower states in our DFT code, 4 runs (182 to 183 atoms): 199 to 574 s each on 16 vCPUs (AMD EPYC).", "r²SCAN rough single points on the proposed forms in our DFT code, 13 runs (182 to 184 atoms): 48 to 129 s each on 16 vCPUs (AMD EPYC, AMD EPYC 9755, Intel Xeon, Intel Xeon 6975P-C, Intel Xeon Platinum 8488C).", "relaxations with a learned potential, and not DFT, 21 runs (182 to 184 atoms): 3 to 13 s each on one shared H100.", "HSE06 relaxation in our DFT code (183 atoms): 453 s on 16 vCPUs (AMD EPYC).", "HSE06 single point with a search for lower states in our DFT code (183 atoms): 909 s on 16 vCPUs (AMD EPYC).", "HSE06 relaxation in our DFT code, 4 runs (182 atoms): 26 to 45 s each on one H200.", "HSE06 relaxation in our DFT code, 12 runs (182 to 184 atoms): 18 to 54 s each on one H100.", "HSE06 single point with a search for lower states in our DFT code, 8 runs (182 to 184 atoms): 36 to 65 s each on one H100.", "HSE06 single point with a search for lower states in our DFT code, 3 runs (182 atoms): 43 to 72 s each on one H200.", "HISS single point with a search for lower states in our DFT code, 5 runs (182 to 183 atoms): 58 to 106 s each on one H100.", "HISS single point with a search for lower states in our DFT code (183 atoms): 1,029 s on 16 vCPUs (AMD EPYC).", "HISS single point with a search for lower states in our DFT code, 3 runs (182 atoms): 88 to 121 s each on one H200.", "TASK single point with a search for lower states in our DFT code, 5 runs (182 to 183 atoms): 193 to 623 s each on 16 vCPUs (AMD EPYC).", "r²SCAN relaxation in our DFT code, 46 runs (183 to 184 atoms): 13 to 42 s each on one H100.", "r²SCAN single point with a search for lower states in our DFT code, 8 runs (183 to 184 atoms): 13 to 20 s each on one H100.", "TASK single point with a search for lower states in our DFT code, 4 runs (183 atoms): 13 to 25 s each on one H100."]}